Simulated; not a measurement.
{"formula": "MgSb2O6", "space_group": "P4_2/mnm", "property": "core-level binding energy in X-ray photoemission", "of": {"line": "Sb 3d5/2"}, "method": {"name": "HSE06 without the valence electrons' spin–orbit coupling, with a core electron taken out of one atom in a supercell of 72 atoms, and the valence electrons relaxed (ΔSCF)", "program": "dft", "known_error": "In our tests without moments, this calculation in HSE06 put 15 measured lines of elements past Ti too low by 0.4 to 2.8 eV, so only differences between one element's crystals should be set against measurements."}, "notes": ["The hole leaves the supercell charged. The DFT code adds 0.58 eV for its periodic images, with the electrons' permittivity of 3.7 to 4.0 that it gives in r²SCAN.", "Counted from the valence band's top, an energy tells as much of that top as of the atom's charge, and a spectrum that is counted from the Fermi level would lie higher.", "The energies are the calculation's own, with no measured line to set their scale. In the supercell, the DFT code's search for a lower state of the electrons was off. Satellites, vibrations and surfaces are left out.", "The remaining notes are on the crystal's structure and ground state.", "The gap in r²SCAN is typically 20 to 30% too narrow, by our tests."], "values": {"binding_energy_from_the_valence_band_top_eV": 525.29, "counted_from": "the valence band's top"}, "structure": {"cell": {"a": 4.668, "c": 9.264}, "sites": [["Mg", "2a", 0, 0, 0], ["Sb", "4e", 0, 0, 0.3323], ["O", "4f", 0.3101, 0.3101, 0], ["O", "8j", 0.3016, 0.3016, 0.328]], "relaxed_in": "r²SCAN", "starting_structure": "a measured one from the Crystallography Open Database"}, "ground_state": {"method": "r²SCAN", "program": "dft", "energy_above_hull_meV_per_atom": 0, "magnetic_order": "none"}, "notes_on_the_results": {"notes": ["The same calculation in plain r²SCAN gives 528.66 eV. Part of that difference is the core's own, and alike in all of the element's crystals."]}, "run_times": {"this_property": ["HSE06 single point (18 atoms, 36 k-points): 10 s on 16 vCPUs (AMD EPYC).", "r²SCAN DFPT permittivity and Born charges with their ground state (18 atoms, 100 k-points, further k-points of its own for the field's response): 20 s on 16 vCPUs (AMD EPYC).", "pydefect, image-charge correction: 1 s on 4 vCPUs (Intel Xeon).", "HSE06 ΔSCF core-level binding energy from a ground state and a spin-polarised core-hole run (72 atoms, 9 k-points): 17 min on 16 vCPUs (AMD EPYC).", "r²SCAN single point (18 atoms, 36 k-points): 7 s on 4 vCPUs (AMD EPYC).", "r²SCAN ΔSCF core-level binding energy from a ground state and a spin-polarised core-hole run (72 atoms, 9 k-points): 52 s on 16 vCPUs (AMD EPYC).", "Together these used 5.0 vCPU-hours."]}}